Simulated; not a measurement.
{"material": "amorphous Hf₈₀Y₁₁Lu₉ oxide", "family": "amorphous high-κ oxides", "design": {"base": "Hf", "second": "Lu", "second_percent": 9, "third": "Y", "third_percent": 11, "fourth": null, "fourth_percent": 0, "nitrogen": 0}, "nominal_atomic_percent": {"Hf": 27.59, "Lu": 3.1, "O": 65.52, "Y": 3.79}, "method": "One cell of this glass, which learned potentials quenched from the melt and DFT then relaxed. One cell's values scatter about the glass's. Springs kept the hot anions from pairing. So fast a quench leaves more disorder than a real glass has, and the composition may really crystallise or unmix. VASP then calculated the cells in r²SCAN+rVV10 at one k-point, without spin. A cell counts as relaxed if no force is over 0.15 eV/Å. A learned potential proposes how the ions follow a strain or a field, and directions in which it slides are pinned. That can leave one cell's modulus a fifth too high. The moduli are Voigt's averages, an upper bound. Neighbours are counted within 1.32 times the cation's usual distance to its three nearest anions, and their means are over the cations. The mean bond length averages each kind of bond's median. The formation energy is from the elements' crystals and molecules, whose runs had their own cutoff and k-meshes, with no correction. The electrons' responses are plain r²SCAN's. The spectrum is of independent electrons on a finer mesh, with the empty bands raised by HSE06's shift. Tauc's line is fitted where α is 30,000 to 200,000 per cm, and no gap is given where it ends well below the cells' lowest transitions. The index is at 633 nm, from ε∞ in a finite field, with that spectrum's dispersion.", "check_against_measurements": {"summary": "Against measurements on dense films and bulk glasses of oxides and oxynitrides, this method's mean error, and its root-mean-square error in a change, were: density 1% low and 5% (45 cases); Young's modulus 18% low and 21% (29 cases); index 1% high and 3% (34 cases); dielectric constant κ 3% low and 37% (76 cases); Tauc gap 13% low and 23% (31 cases, and 1 with no value). Over amorphous materials of all sorts, they were 1% high and 2% for 50 bond lengths, and 1% high and 13% for 53 coordination numbers. No formation energy or thermal conductivity was compared.", "properties": {"density": {"bar": "met", "least_change_taken_as_resolved": "12%"}, "Young's modulus": {"bar": "missed, with an error in a change of 21% (23% among films), against a bar of 11% and 64% for predicting no change", "least_change_taken_as_resolved": "26%"}, "refractive index": {"bar": "missed, with an error in a change of 4.1% among films, against a bar of 3.5% and 19% for predicting no change", "least_change_taken_as_resolved": "7%"}, "dielectric constant κ": {"bar": "missed, with an error in a change of 37% (45% among films), against a bar of 15% and 90% for predicting no change", "least_change_taken_as_resolved": "57%"}, "Tauc gap": {"bar": "missed, with an error in a change of 23%, against a bar of 9% and 39% for predicting no change", "least_change_taken_as_resolved": "26%"}, "mean bond length": {"bar": "missed, with an error in a change of 2.7% among films, against a bar of 2% and 22% for predicting no change", "least_change_taken_as_resolved": "4%"}, "mean coordination number": {"bar": "missed, with an error in a change of 13% (15% among films), against a bar of 10% and 69% for predicting no change", "least_change_taken_as_resolved": "17%"}}}, "atoms_in_the_cell": {"Hf": 27, "Lu": 3, "O": 66, "Y": 5}, "density_g_per_cm3": 8.66, "youngs_modulus_gpa": 143.935, "mean_coordination": 6.143, "mean_bond_length_angstrom": 2.135, "formation_energy_ev_per_atom": -3.768, "static_dielectric_constant": 16.343, "refractive_index": 2.042, "tauc_gap_ev": 5.726, "bulk_modulus_gpa": 128.151, "shear_modulus_gpa": 54.819, "electronic_dielectric_constant": 4.056, "hse06_gap_between_levels_at_gamma_ev": 5.627, "failures": [], "structure_from_the_learned_potential": {"cubic_cell_side_angstrom": 10.965, "positions_angstrom": {"Hf": [[9.563, 0.85, 5.517], [1.221, 5.635, 9.706], [6.267, 2.539, 1.231], [5.061, 4.62, 10.017], [0.572, 6.136, 6.221], [8.156, 3.419, 3.663], [2.767, 1.359, 4.981], [6.509, 4.219, 7.188], [9.338, 6.541, 3.654], [4.246, 9.197, 3.701], [9.571, 7.753, 0.545], [4.33, 10.721, 0.445], [8.938, 8.551, 6.124], [4.269, 3.865, 3.886], [2.43, 2.992, 1.25], [10.273, 3.627, 7.807], [6.583, 7.591, 0.974], [1.709, 6.549, 2.418], [10.535, 0.988, 2.562], [6.285, 1.338, 8.944], [5.971, 6.504, 4.528], [2.88, 3.862, 7.26], [8.616, 6.452, 8.537], [1.056, 10.491, 0.303], [6.251, 0.746, 5.707], [7.73, 9.544, 3.391], [3.264, 7.836, 6.958]], "Lu": [[2.745, 0.458, 8.598], [0.668, 3.814, 3.981], [9.659, 0.956, 9.504]], "O": [[2.452, 1.146, 0.395], [10.478, 10.051, 6.26], [0.687, 0.17, 9.204], [2.441, 4.647, 2.694], [3.6, 10.056, 2.085], [10.689, 5.746, 8.128], [10.724, 7.139, 2.073], [7.706, 0.059, 9.382], [6.511, 2.981, 10.216], [6.827, 2.268, 7.302], [7.582, 7.835, 4.541], [5.823, 8.145, 2.768], [4.729, 1.933, 5.183], [4.594, 7.826, 5.364], [4.827, 5.664, 3.227], [1.269, 8.025, 6.135], [2.677, 9.696, 7.512], [5.731, 10.843, 7.472], [4.421, 3.492, 0.734], [5.948, 10.418, 4.109], [9.779, 4.642, 2.938], [9.711, 3.051, 9.698], [1.88, 7.394, 8.755], [9.92, 2.431, 4.154], [9.726, 8.671, 4.056], [2.675, 3.585, 5.198], [10.818, 8.99, 10.574], [5.954, 0.675, 1.176], [7.73, 1.978, 5.062], [0.598, 6.007, 4.17], [4.703, 3.604, 8.139], [9.633, 8.177, 8.044], [2.75, 9.72, 10.371], [7.405, 7.584, 7.277], [8.941, 0.182, 3.421], [8.129, 6.547, 1.807], [6.575, 5.401, 8.82], [4.669, 7.855, 8.344], [0.222, 4.097, 6.057], [4.517, 0.87, 9.674], [8.511, 4.615, 7.41], [3.074, 10.365, 4.857], [1.159, 4.221, 0.212], [3.273, 5.312, 9.516], [5.426, 9.052, 10.823], [9.84, 1.704, 7.312], [0.699, 10.309, 2.284], [8.253, 2.814, 1.685], [5.355, 4.836, 5.652], [0.718, 0.818, 4.532], [7.839, 7.616, 10.146], [0.535, 2.69, 2.085], [10.355, 0.787, 0.55], [9.634, 6.658, 5.742], [5.288, 6.285, 0.188], [1.319, 3.814, 8.513], [7.698, 5.259, 4.367], [6.091, 3.202, 3.129], [2.606, 5.814, 6.7], [2.504, 8.027, 3.405], [1.946, 6.783, 0.46], [7.986, 10.387, 5.775], [9.99, 6.009, 10.483], [3.153, 2.211, 3.067], [8.13, 9.078, 1.479], [2.552, 1.79, 6.981]], "Y": [[0.59, 9.115, 8.215], [9.972, 4.01, 0.726], [0.915, 9.462, 4.426], [6.482, 9.02, 8.678], [3.602, 7.639, 10.249]]}}, "structure_relaxed_by_dft": {"cubic_cell_side_angstrom": 10.949, "positions_angstrom": {"Hf": [[9.545, 0.844, 5.511], [1.212, 5.637, 9.688], [6.281, 2.51, 1.229], [5.061, 4.595, 10.0], [0.567, 6.126, 6.201], [8.138, 3.417, 3.654], [2.759, 1.37, 4.972], [6.504, 4.219, 7.159], [9.31, 6.533, 3.649], [4.24, 9.201, 3.697], [9.557, 7.749, 0.541], [4.338, 10.699, 0.451], [8.911, 8.539, 6.111], [4.269, 3.876, 3.872], [2.43, 2.984, 1.242], [10.256, 3.619, 7.793], [6.569, 7.57, 0.967], [1.706, 6.539, 2.415], [10.494, 0.994, 2.56], [6.275, 1.335, 8.916], [5.952, 6.512, 4.525], [2.883, 3.87, 7.253], [8.591, 6.426, 8.524], [1.072, 10.461, 0.324], [6.238, 0.753, 5.699], [7.704, 9.526, 3.376], [3.251, 7.829, 6.945]], "Lu": [[2.742, 0.468, 8.602], [0.686, 3.801, 3.971], [9.65, 0.953, 9.494]], "O": [[2.45, 1.139, 0.383], [10.458, 10.027, 6.235], [0.687, 0.162, 9.201], [2.451, 4.64, 2.675], [3.562, 10.063, 2.088], [10.666, 5.743, 8.104], [10.702, 7.122, 2.067], [7.689, 0.052, 9.365], [6.528, 2.961, 10.2], [6.821, 2.272, 7.28], [7.562, 7.83, 4.538], [5.819, 8.146, 2.764], [4.728, 1.944, 5.151], [4.571, 7.826, 5.346], [4.821, 5.679, 3.199], [1.261, 8.014, 6.126], [2.659, 9.683, 7.499], [5.686, 10.843, 7.471], [4.426, 3.455, 0.729], [5.937, 10.409, 4.11], [9.756, 4.631, 2.944], [9.709, 3.06, 9.69], [1.887, 7.377, 8.736], [9.9, 2.42, 4.142], [9.693, 8.659, 4.04], [2.675, 3.599, 5.188], [10.828, 8.957, 10.556], [5.963, 0.642, 1.227], [7.711, 1.98, 5.045], [0.605, 6.003, 4.158], [4.716, 3.593, 8.121], [9.582, 8.175, 8.039], [2.765, 9.699, 10.353], [7.374, 7.542, 7.249], [8.916, 0.173, 3.441], [8.113, 6.53, 1.812], [6.585, 5.377, 8.808], [4.667, 7.843, 8.325], [0.237, 4.079, 6.054], [4.521, 0.899, 9.697], [8.502, 4.598, 7.385], [3.068, 10.358, 4.858], [1.171, 4.226, 0.212], [3.273, 5.287, 9.494], [5.426, 9.03, 10.818], [9.816, 1.699, 7.305], [0.68, 10.293, 2.294], [8.264, 2.775, 1.685], [5.319, 4.843, 5.637], [0.714, 0.833, 4.529], [7.82, 7.591, 10.135], [0.536, 2.68, 2.066], [10.339, 0.768, 0.555], [9.614, 6.653, 5.737], [5.291, 6.257, 0.18], [1.314, 3.819, 8.501], [7.672, 5.254, 4.375], [6.088, 3.219, 3.106], [2.598, 5.813, 6.696], [2.505, 8.018, 3.39], [1.942, 6.779, 0.455], [7.957, 10.379, 5.8], [9.974, 6.002, 10.458], [3.122, 2.216, 3.065], [8.135, 9.05, 1.467], [2.565, 1.807, 6.97]], "Y": [[0.576, 9.09, 8.204], [9.969, 4.009, 0.733], [0.914, 9.454, 4.415], [6.481, 9.001, 8.662], [3.606, 7.611, 10.23]]}}, "run_times": ["melt and quench on the learned potential PET-MAD-S 1.6 (with VASP's single points, to correct its pressure), 6 runs (99 to 101 atoms): 8,543 to 13,117 s each on 4 vCPUs (AMD EPYC).", "r²SCAN+rVV10 relaxation in VASP, 6 runs (99 to 101 atoms): 1,050 to 4,929 s each on 16 vCPUs (AMD EPYC, Intel Xeon).", "r²SCAN response to a field in VASP, 4 runs (99 to 101 atoms): 1,021 to 2,320 s each on 16 vCPUs (AMD EPYC, Intel Xeon).", "r²SCAN+rVV10 force constants in VASP, 4 runs (99 to 101 atoms): 557 to 1,309 s each on 16 vCPUs (AMD EPYC, Intel Xeon).", "r²SCAN+rVV10 elastic constants in VASP, 6 runs (99 to 101 atoms): 871 to 2,194 s each on 16 vCPUs (AMD EPYC, Intel Xeon).", "HSE06 levels in VASP, 4 runs (99 to 101 atoms): 398 to 574 s each on 16 vCPUs (AMD EPYC, Intel Xeon).", "r²SCAN optical spectrum in VASP, 4 runs (99 to 101 atoms): 892 to 1,612 s each on 16 vCPUs (AMD EPYC, Intel Xeon)."]}